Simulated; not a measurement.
{"formula": "SrEu2V2O8", "space_group": "R-3m", "property": "orbital make-up of the electronic states", "method": {"name": "r²SCAN, with Löwdin's projections of the states", "program": "our DFT code", "known_error": "In our tests on 61 crystals, our DFT code and VASP agreed within 0.05 eV on a centre and 1 point on a share nine times in ten, but another choice of orbitals often changes a share by 10 to 60% of itself, and typically moves a centre by 0.1 eV, or by 0.3 for an early metal's d and 0.7 for a metal's p."}, "notes": ["Our DFT code projects the states on free atoms' orbitals, made orthogonal by Löwdin's method, and our own script averages over energy, so counts and shares are approximate.", "A shell's centre is the mean energy of the middle 80% of its filled states, over all its element's atoms, and its marks are the means around their 10% and 90% points. Its count includes its share of the bonds, so a formally empty shell has one too.", "What a shell has below the lowest energy that is counted, as in the 2s bands of N, O and F, is left out, so its count can be short.", "Energies are from the valence-band top, and states are counted down to −12 eV. A shell may have gaps between its marks, so its centre is a mean and needn't be a level. Weight in a distant band can pull a mark far out, and the centre too.", "The shares of the highest filled and the lowest empty state are means over any states that are degenerate with them. Those within 0.3 eV can differ, since a flatter band nearby can outweigh that state.", "The rest of the states lies in shells that aren't named, such as most elements' outer s, or in no orbital, as between the atoms. Most metals' empty p shells aren't projected on, so their neighbours' counts and shares take in part of that weight.", "The empty d shell of Sr is projected on for the shares, and not for the counts.", "The d shells of Sr and Eu are wide enough to take in part of the neighbours' states, so their weight in the filled states can be too high.", "These states are calculated without spin–orbit coupling, which would split Eu 4f.", "The remaining notes are on the crystal's structure and ground state.", "r²SCAN can make the volume of a compound of divalent Eu 5% too small.", "r²SCAN puts europium's filled 4f states too high, so the real gap may be much wider than r²SCAN's.", "r²SCAN can choose the wrong magnetic order, or give one to a crystal that really has none."], "values": {"filled_shells": {"Eu 5d": {"electrons_per_atom": 0.9, "centre_eV": -5.84, "lower_mark_eV": -7.0, "upper_mark_eV": -3.8}, "Eu 4f": {"electrons_per_atom": 6.8, "centre_eV": -0.13, "lower_mark_eV": -0.3, "upper_mark_eV": 0.0}, "V 3d": {"electrons_per_atom": 3.0, "centre_eV": -6.33, "lower_mark_eV": -7.0, "upper_mark_eV": -4.5}, "O 2p": {"electrons_per_atom": 4.8, "centre_eV": -5.35, "lower_mark_eV": -6.8, "upper_mark_eV": -4.0}}, "shares_within_0.3_eV_of_the_valence_band_top_percent": {"Eu 4f": 96, "V 3d": 2, "O 2p": 1, "Eu 5d": 1}, "shares_within_0.3_eV_of_the_conduction_band_bottom_percent": {"V 3d": 62, "O 2p": 19, "Eu 4f": 9, "Eu 5d": 6, "Sr 4d": 1, "the rest": 4}, "shares_of_the_highest_filled_state_percent": {"Eu 4f": 98, "O 2p": 1}, "shares_of_the_lowest_empty_state_percent": {"V 3d": 57, "Eu 4f": 17, "O 2p": 12, "Eu 5d": 8, "the rest": 5}, "other_spins_edge_below_the_valence_band_top_eV": 3.67, "other_spins_edge_above_the_conduction_band_bottom_eV": 0.26, "top_and_bottom_have_opposite_spins": false}, "structure": {"cell": {"a": 5.578, "c": 19.855}, "sites": [["Sr", "3a", 0, 0, 0], ["Eu", "6c", 0, 0, 0.2011], ["V", "6c", 0, 0, 0.4064], ["O", "6c", 0, 0, 0.3206], ["O", "18h", 0.166, 0.834, 0.1028]], "relaxed_in": "r²SCAN", "starting_structure": "a calculated one from the Open Quantum Materials Database"}, "ground_state": {"method": "r²SCAN", "program": "our DFT code", "energy_above_hull_meV_per_atom": 12, "magnetic_order": "ferromagnetic"}, "run_times": {"this_property": ["Our DFT code, r²SCAN single point with density of states, 2 runs (13 atoms, 6×6×6 k-mesh, 12×12×12 k-mesh for the density of states, spin-polarised): 30 to 32 s each on 16 vCPUs (AMD EPYC).", "Of these, the runs added for the analysis of the shells (methods run: r²SCAN) used 8.0 vCPU-minutes.", "Of these, the runs added for the analysis of the band edges (methods run: r²SCAN) used 8.5 vCPU-minutes.", "A calculation may also rest on runs that weren't added for it."]}}